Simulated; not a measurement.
{"subject": "Diffusion of one Zr adatom on Ag(111)", "series": ["Adatoms on Ag(111), in which the adatom changes", "Zr adatoms on metals' close-packed faces, in which the substrate's metal changes"], "substrate": "The cell has Ag₆₄ and one adatom, in 11.53 × 11.53 Å at 60°, and is 22.6 Å high. It was cut from the fcc crystal (a = 4.077 Å in r²SCAN+rVV10), with close-packed rows along x, and its lowest 32 atoms are held. The clean slab was relaxed in each semilocal method, also from one random shake, which found nothing lower by over 0.02 eV. No other reconstruction was tried, whatever the real face does.", "method": {"r²SCAN+rVV10": "Plane-wave PAW in the DFT code, with a cutoff of 450 eV (the middle of a smooth one), 3 × 3 k-points centred on Γ, Gaussian smearing of 0.15 eV extrapolated to zero, and a dipole correction. Spin is collinear, with a free moment. Each site and saddle is converged to 0.03 eV/Å on DFT's own forces, and each saddle's DFT curvature along its path is negative or nearly zero, unless a doubt says otherwise. Forces had an SCF tolerance of 1e-6 eV an atom, which is looser than the default. Each energy had the default, and the program's search for lower electronic states.", "PBEsol": "Converged in the same way at its own lattice constant (-0.6%), with a cutoff of 420 eV. r²SCAN+rVV10's points didn't give its barriers, so it had a search of its own, from those paths.", "RPBE": "Converged in the same way at its own lattice constant (+3.3%), with a cutoff of 420 eV. Its points began at r²SCAN+rVV10's, and it had no search of its own for other sites or paths.", "search": "The learned potential PET-MAD-S v1.6.0, corrected to this case's 19 r²SCAN+rVV10 points, proposed the structures. From 6 unlike places it found 1 site and traced 2 paths between sites, and 2 exchanges with one surface atom, of which DFT followed the lowest if it came within about 0.6 eV of the hops. Every energy here is DFT's, but which sites a saddle joins, and the stability of each point in other directions, rest on that corrected potential. An exchange that DFT didn't follow can still end far below the adatom's lowest site.", "left_out": "The energies have no zero-point or thermal part, and no spin–orbit coupling. The cell is neutral, and the surface has no defects but those named."}, "known_errors": ["Against 87 measured barriers on flat faces, mostly of metals, r²SCAN+rVV10's median error is 26% (0.08 eV), more often too high than too low, which misses our mark of 20%. Between cases that share an adatom or a substrate and differ by over 0.1 eV, it has the right order in 169 of 186 pairs, with a mean error of 47% of the mean difference. The measurements have errors too, and those of different laboratories sometimes differ severalfold. On the 67 that all three have, the median errors are 25% in r²SCAN+rVV10, 26% in PBEsol and 19% in RPBE.", "Against 26 measured adsorption energies of metal atoms, nearly all on metals, r²SCAN+rVV10's median error is 26% (0.53 eV; always guessing the measured median gives 15%), and it binds too strongly in 21. That misses our mark of 10%.", "A harder search from other starts, begun on another potential, was made for 24 random cases of this sort. It changed none of 31 barriers by over 0.03 eV, and 2 more had a value in only one of the searches. Rearranged structures are only met by chance, and it met one over 0.1 eV below the usual search's lowest in 1 of those cases. In one its lowest site was 1.6 eV (20%) higher.", "In 15 random cases on flat metals, two more layers with a finer k-mesh and more vacuum changed barriers by a mean of 0.01 eV (2% of their mean size) and at most 0.03 eV, and adsorption energies by a mean of 0.04 eV (1% or less of their mean size) and at most 0.14 eV. In 1 case the larger cell gave no barrier. In one more the two cells' lowest sites were unlike structures, 2.8 eV apart.", "In 11 random cases on flat metals, a wider cell changed barriers by a mean of 0.01 eV (3% of their mean size) and at most 0.07 eV, and adsorption energies by a mean of 0.04 eV (1% of their mean size) and at most 0.11 eV. In one more the two cells' lowest sites were unlike structures, 1.1 eV apart."], "meanings": "An adsorption energy is from the clean slab and the free atom, and is negative where the atom binds. A barrier for hopping is the highest saddle on the lowest route that was found from the adatom's lowest site to a copy of it, less that site's energy. A structure counts as rearranged, and not as a site, if an atom of the slab has left its place, or if the adatom lies over 2 Å below where it would touch the slab from above (by covalent radii).", "energies_eV": {"barrier for hopping, in the easiest direction": {"r²SCAN+rVV10": 0.011, "PBEsol": 0.014, "RPBE": 0.022}, "adsorption energy": {"r²SCAN+rVV10": -2.964, "PBEsol": -3.67, "RPBE": -2.492}}, "agreement_between_methods": ["The barrier for hopping spans 0.011 eV among these 3 methods, or 70% of their mean size.", "The adsorption energy spans 1.178 eV among these 3 methods, or 39% of their mean size.", "They agree on the sign of each energy that more than one of them gives."], "rates_per_second": {"about": "At 25, 100, 250 and 400 °C, for crossing one copy of that saddle from the site that its barrier counts from, by transition-state theory with no tunnelling or recrossing. Every method takes r²SCAN+rVV10's prefactors, which treat the adatom alone, on a held slab, as a quantum harmonic oscillator. The prefactors haven't been checked against measurements, and an error of 0.1 eV in a barrier changes a rate 49-fold at 25 °C and 5.6-fold at 400 °C.", "hopping, in the easiest direction": {"prefactor": "1.3e12, 1.3e12, 1.3e12, 1.3e12 (from vibrations of 1.0, 2.7 and 4.3 THz at the site, and 2.0 and 4.2 THz across the saddle)", "note": "The barrier is under 3 kT from 25 °C in r²SCAN+rVV10, PBEsol and RPBE. The motion is then no longer by separate hops, and the rate is only a scale.", "r²SCAN+rVV10": "8.5e11, 9.3e11, 1.0e12, 1.1e12", "PBEsol": "7.6e11, 8.5e11, 9.6e11, 1.0e12", "RPBE": "5.6e11, 6.6e11, 8.0e11, 8.9e11", "fastest_over_slowest": "1.5, 1.4, 1.3, 1.2"}}, "routes_in_r²SCAN+rVV10": {"barrier for hopping, in the easiest direction": "Routes of this height span the whole plane. On the corrected potential one of them has 2 moves, of 1.4 and 1.4 Å, and advances by (-1.4, -2.5) Å."}, "sites_and_saddles_in_r²SCAN+rVV10": {"lowest site": {"place": "a bridge", "nearest_neighbours_A": "2 Ag at 2.70, 1 Ag at 3.08, 1 Ag at 3.10", "height_over_the_clean_slab's_outermost_atom_A": 2.04, "most_displaced_atom_of_the_slab": "Ag, by 0.20 Å", "adatom's_Bader_charge_e": 0.98, "adatom's_Hirshfeld_moment_muB": 1.83, "cell's_moment_muB": 2.45, "change_in_the_work_function_eV": -0.92, "atoms_around_the_adatom_A": "Zr 0.00 0.00 0.00; Ag -0.80 1.37 -2.18; Ag 0.78 -1.38 -2.18; Ag 2.09 1.20 -1.92; Ag -2.10 -1.21 -1.94; Ag 0.72 3.75 -2.03; Ag 3.61 -1.26 -2.03; Ag -3.62 1.24 -2.03; Ag -0.74 -3.76 -2.03"}, "saddle of the hop": {"energy_over_the_lowest_site_eV": 0.011, "place": "an hcp hollow (above an atom of the second layer)", "nearest_neighbours_A": "1 Ag at 2.73, 2 Ag at 2.76", "height_over_the_clean_slab's_outermost_atom_A": 2.06, "most_displaced_atom_of_the_slab": "Ag, by 0.13 Å", "adatom's_Bader_charge_e": 0.97, "adatom's_Hirshfeld_moment_muB": 1.84, "cell's_moment_muB": 2.4, "change_in_the_work_function_eV": -0.93, "adatom's_rough_share_of_the_motion_along_the_path": 0.77, "atoms_around_the_adatom_A": "Zr 0.00 0.00 0.00; Ag 0.00 -1.69 -2.15; Ag 1.50 0.95 -2.11; Ag -1.51 0.95 -2.11; Ag 2.85 -1.57 -2.01; Ag -2.86 -1.57 -2.01; Ag 0.00 3.38 -2.02"}}, "in_the_other_searches": {"PBEsol": {"lowest site": {"place": "an hcp hollow (above an atom of the second layer)", "nearest_neighbours_A": "1 Ag at 2.66, 1 Ag at 2.67, 1 Ag at 2.68", "size_of_the_adatom's_moment_muB": 1.4}, "saddle of the easiest hop": {"place": "0.4 Å from an fcc hollow (above no atom of the second layer)", "nearest_neighbours_A": "1 Ag at 2.64, 1 Ag at 2.65, 1 Ag at 2.79", "size_of_the_adatom's_moment_muB": 1.45}}}, "clean_surface": {"work_function_eV": {"r²SCAN+rVV10": 4.53, "PBEsol": 4.61, "RPBE": 4.25}, "top_layer's_d_band_centre_from_the_Fermi_level_eV": {"r²SCAN+rVV10": {"Ag": -4.45}}}, "free_atom": {"moment_muB": {"r²SCAN+rVV10": 4.0, "PBEsol": 4.0, "RPBE": 2.0}, "note": "Each is that method's lowest state, while the real atom has 2 unpaired electrons (by ASE's table)."}, "run_times": ["r²SCAN+rVV10 relaxation of a bulk metal in the DFT code (1 atoms): 8 s on 8 vCPUs (AMD EPYC).", "r²SCAN+rVV10 relaxation of a clean slab (64 atoms): 305 s on 16 vCPUs (AMD EPYC).", "search for sites and paths on the learned potential PET-MAD-S v1.6.0 (65 atoms): 225 s on 8 vCPUs (AMD EPYC).", "r²SCAN+rVV10 single points that steer the search in the DFT code, 5 runs (65 atoms): 98 to 393 s each on 16 vCPUs (AMD EPYC, Intel Xeon).", "search for sites and paths on the learned potential PET-MAD-S v1.6.0, corrected to the DFT points so far, 7 runs (65 atoms): 96 to 404 s each on 8 vCPUs (AMD EPYC, Intel Xeon).", "r²SCAN+rVV10 points that settle a minimum, and its search for lower states, in the DFT code (65 atoms): 1,555 s on 16 vCPUs (Intel Xeon).", "r²SCAN+rVV10 points that settle a saddle, and its search for lower states, in the DFT code, 2 runs (65 atoms): 1,168 to 1,323 s each on 16 vCPUs (Intel Xeon).", "r²SCAN+rVV10 single point of a clean slab, with the search for lower states, in the DFT code (64 atoms): 282 s on 16 vCPUs (AMD EPYC).", "r²SCAN+rVV10 states of a free atom in the DFT code (1 atoms): 291 s on 8 vCPUs (AMD EPYC).", "r²SCAN+rVV10 single points for the adatom's vibrations in the DFT code, 2 runs (65 atoms): 825 to 894 s each on 16 vCPUs (AMD EPYC).", "PBEsol relaxation of a bulk metal in the DFT code (1 atoms): 8 s on 8 vCPUs (AMD EPYC).", "PBEsol relaxation of a clean slab, 2 runs (64 atoms): 17 to 150 s each on 16 vCPUs (AMD EPYC).", "PBEsol single point of a clean slab, with the search for lower states, in the DFT code (64 atoms): 175 s on 16 vCPUs (AMD EPYC).", "PBEsol states of a free atom in the DFT code (1 atoms): 100 s on 8 vCPUs (AMD EPYC).", "PBEsol points that settle a minimum, and its search for lower states, in the DFT code, 2 runs (65 atoms): 236 to 457 s each on 16 vCPUs (AMD EPYC).", "PBEsol points that settle a saddle, and its search for lower states, in the DFT code, 3 runs (65 atoms): 977 to 1,115 s each on 16 vCPUs (AMD EPYC, Intel Xeon).", "PBEsol single points that steer the search in the DFT code (65 atoms): 51 s on 16 vCPUs (AMD EPYC).", "RPBE relaxation of a bulk metal in the DFT code (1 atoms): 8 s on 8 vCPUs (AMD EPYC).", "RPBE relaxation of a clean slab, 2 runs (64 atoms): 17 to 169 s each on 16 vCPUs (AMD EPYC).", "RPBE single point of a clean slab, with the search for lower states, in the DFT code (64 atoms): 179 s on 16 vCPUs (AMD EPYC).", "RPBE states of a free atom in the DFT code (1 atoms): 22 s on 8 vCPUs (AMD EPYC).", "RPBE points that settle a minimum, and its search for lower states, in the DFT code (65 atoms): 340 s on 16 vCPUs (Intel Xeon).", "RPBE points that settle a saddle, and its search for lower states, in the DFT code, 2 runs (65 atoms): 485 to 1,893 s each on 16 vCPUs (AMD EPYC, Intel Xeon)."]}